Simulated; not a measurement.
{"formula": "SrC2", "space_group": "I4/mmm", "property": "the formation energy and the cohesive energy", "method": {"name": "the RPA on formation and cohesion, starting from the crystal as relaxed in r²SCAN", "program": "VASP 6.6.1", "as_run": ["VASP calculated the energy by the RPA, with exact exchange, on r²SCAN's orbitals, for the structure that r²SCAN relaxed, and moved no atom."], "by_quantity": ["formation energy, cohesive energy: RPA"], "in_general": "Exact exchange plus correlation in the random-phase approximation (RPA), on r²SCAN's orbitals, for the relaxed crystal, its elements and most free atoms, without vibrations. It takes metals and magnets. In our tests it missed 41 measured formation enthalpies by 0.05 eV per atom on average, and r²SCAN by 0.07. Twelve light insulators' cohesive energies were 0.1 to 0.4 eV per atom below the measurements in Goldzak et al. (2022). VASP gives the exchange and correlation energies. In a second check, our DFT code repeats them for the crystal and most elements, but no free atom. Our own scripts combine and extrapolate runs with several cutoffs, k-meshes, boxes and frozen cores.", "caveats": ["The error is judged from the changes with the k-mesh and from tests against a second program. The cohesive energy's error also has an allowance for the free atoms, which is largest, and partly a guess, for an open d shell. Both errors leave out the RPA's own error.", "The RPA's orbitals, r²SCAN's and not PBEsol's, were chosen here partly because they matched measured energies and volumes slightly better, in tests that may have included this crystal."]}, "notes": ["VASP calculated the energy by the RPA, with exact exchange, on r²SCAN's orbitals, for the structure that r²SCAN relaxed, and moved no atom.", "The error is judged from the changes with the k-mesh and from tests against a second program. The cohesive energy's error also has an allowance for the free atoms, which is largest, and partly a guess, for an open d shell. Both errors leave out the RPA's own error. Between two forms of one formula the elements cancel, which usually leaves an error of 0.01 to 0.025 eV per atom. The calculations went as far as 125 k-points for SrC₂."], "structure": {"cell": {"a": 4.101, "c": 6.805}, "sites": [["Sr", "2a", 0, 0, 0], ["C", "4e", 0, 0, 0.408]], "relaxed_in": "r²SCAN", "starting_structure": "a calculated one from the Materials Project"}, "values": {"formation_energy_by_the_RPA_in_eV_per_atom": -0.24, "cohesive_energy_by_the_RPA_in_eV_per_atom": 5.49}, "notes_on_the_results": {"notes": ["Formation energy by the RPA: −0.24 ± 0.03 eV per atom, from fcc Sr (space group Fm-3m) and graphite (space group P6_3/mmc), whose energies were found beforehand. Solid Sr and C are as r²SCAN+rVV10 relaxed them.", "r²SCAN itself gives a formation energy of −0.137 eV per atom.", "Cohesive energy by the RPA: 5.49 ± 0.05 eV per atom, from free atoms, without zero-point motion. For comparison, it gives 1.53 for fcc Sr and 7.10 for graphite, in eV per atom.", "r²SCAN itself gives a cohesive energy of 5.81 eV per atom. On the same structure as the RPA, exact exchange alone gives 4.0 eV per atom."], "on_the_method": {"uncertainty_of_the_calculation": {"formation energy": "0.03 eV per atom", "cohesive energy": "0.05 eV per atom"}}}, "run_times": {"this_calculation": ["Choice of k-meshes: 1 s on 4 vCPUs (AMD EPYC).", "VASP, r²SCAN ground state, 4 runs (3 atoms): from 11 s (16 k-points) to 21 s (864 k-points) on 16 vCPUs, summing to 62 s.", "VASP, RPA@r²SCAN total energy with its ground state (3 atoms, 16 k-points, 540 eV cutoff, all bands, 360 eV response cutoff): 2.3 min on 16 vCPUs (AMD EPYC).", "VASP, RPA@r²SCAN total energy at reduced cutoffs with its ground state, 3 runs (3 atoms, 400 eV cutoff, bands to 220 eV, 150 eV response cutoff): from 20 s (16 k-points) to 2.2 min (5×5×5 k-mesh) on 16 vCPUs, summing to 3.5 min.", "Together these used 1.8 vCPU-hours."]}}